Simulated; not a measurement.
{"formula": "C3H8CaNO7P", "space_group": "P2_1", "property": "spin–orbit splittings at the band edges", "method": {"name": "r²SCAN with spin–orbit coupling", "program": "dft", "known_error": "In our tests on 11 semiconductors with no atom heavier than tellurium, r²SCAN's split-off energies were typically 5% under the measured ones (in Carrier and Wei, arXiv:cond-mat/0403409), while its gaps are usually too narrow, and its spin splittings have had only one test against measurement (Sakano et al., arXiv:1205.3005)."}, "notes": ["The bands, and so the gap, were made self-consistent with spin–orbit coupling, with no atom moved.", "Coordinates of k are in the reciprocal axes of the conventional cell.", "The remaining notes are on the crystal's structure and ground state.", "The gap in r²SCAN+rVV10 is typically 20 to 30% too narrow, by our tests."], "values": {"r²SCAN_gap_without_the_coupling_eV": 5.41, "r²SCAN_gap_with_the_coupling_eV": 5.41, "valence_top_at": "zone-boundary point k = (0.5, 0, 0)", "conduction_bottom_at": "Γ", "valence_spin_splitting_meV": 0, "conduction_spin_splitting_meV": 0, "conduction_spin_splitting_coefficient_α_eV_Å": "under 0.05"}, "structure": {"cell": {"a": 5.49, "b": 12.517, "c": 5.684, "beta": 104.91}, "sites": [["Ca", "2a", 0.0508, -0.0031, 0.0412], ["C", "2a", 0.1359, 0.2407, 0.8341], ["C", "2a", 0.2191, 0.207, 0.6104], ["C", "2a", 0.4935, 0.7141, 0.3301], ["P", "2a", 0.367, 0.5508, 0.5766], ["O", "2a", 0.0513, 0.3326, 0.8406], ["O", "2a", 0.1659, 0.1728, 0.0028], ["O", "2a", 0.1805, 0.5026, 0.3567], ["O", "2a", 0.2754, 0.5518, 0.8062], ["O", "2a", 0.3617, 0.9298, 0.8511], ["O", "2a", 0.3738, 0.0002, 0.3904], ["O", "2a", 0.3921, 0.6784, 0.5245], ["N", "2a", 0.0943, 0.2749, 0.3998], ["H", "2a", 0.0973, 0.7713, 0.6231], ["H", "2a", 0.1309, 0.2431, 0.2411], ["H", "2a", 0.1591, 0.125, 0.5643], ["H", "2a", 0.1466, 0.3548, 0.4194], ["H", "2a", 0.3622, 0.9512, 0.6845], ["H", "2a", 0.434, 0.7972, 0.2963], ["H", "2a", 0.417, 0.6678, 0.1638], ["H", "2a", 0.5106, 0.9636, 0.9568]], "relaxed_in": "r²SCAN+rVV10", "starting_structure": "a measured one from the Crystallography Open Database"}, "ground_state": {"method": "r²SCAN+rVV10", "program": "dft", "energy_above_hull_meV_per_atom": 98, "magnetic_order": "none"}, "notes_on_the_results": {"notes": ["Without the coupling, neither edge is a threefold level that lies clear of the other bands, so no split-off energy is given.", "Spins at the valence edge: the band's two branches lie within 1 meV of each other. At the zone-boundary point k = (0.5, 0, 0) the level is fourfold, or nearly, so no one linear coefficient describes it.", "Spins at the conduction edge: the band's two branches lie within 1 meV of each other. Near Γ they have no splitting that is linear in k, or one with a coefficient under 0.05 eV Å."]}, "run_times": {"this_property": ["r²SCAN single point (42 atoms, 24 k-points): 29 s on 4 vCPUs (AMD EPYC).", "r²SCAN single point (42 atoms, 96 k-points): 25 s on 16 vCPUs (AMD EPYC).", "r²SCAN single point with band energies, 3 runs (42 atoms, 24 k-points): from 12 s (bands at 10 k-points) to 37 s (bands at 87 k-points) on 16 vCPUs (AMD EPYC), summing to 69 s.", "r²SCAN+SOC single point with band energies (42 atoms, 24 k-points, with a search for the band edges over many further k-points): 4.4 min on 16 vCPUs (Intel Xeon).", "Together these used 98 vCPU-minutes."]}}